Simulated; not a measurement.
{"formula": "Sr2Ir4InGe3", "space_group": "P-4m2", "property": "electric field gradients and quadrupole couplings", "method": {"name": "r²SCAN", "program": "dft", "known_error": "These runs use's own PAW data, which differ from the ground state's."}, "notes": ["The gradients are for atoms at rest. Vzz is the tensor's principal value of largest size. A coupling is the size of eQVzz/h, for the isotope's tabulated quadrupole moment Q (Stone, IAEA, INDC(NDS)-0833, 2021). A site's number counts its element's sites in the structure's order.", "Spin–orbit coupling is left out, which can move the gradients at and beside Ir and In. In our tests it moved some heavy elements' by next to nothing, and Bi's in Bi₂Se₃ by over half."], "caution": "Some of these results are doubtful; see the notes after them.", "values": {"sites": {"Sr": {"Vzz_1e21_V_per_m2": 2.69, "asymmetry": 0.02, "isotope": "87Sr", "quadrupole_coupling_size_MHz": 19.8, "highest_NQR_line_MHz": 3.31}, "Ir1": {"Vzz_1e21_V_per_m2": 12.4, "asymmetry": 0.0, "Vzz_axis": "along c", "isotope": "191Ir", "quadrupole_coupling_size_MHz": 245, "highest_NQR_line_MHz": 122}, "Ir2": {"Vzz_1e21_V_per_m2": 12.2, "asymmetry": 0.0, "Vzz_axis": "along c", "isotope": "191Ir", "quadrupole_coupling_size_MHz": 241, "highest_NQR_line_MHz": 121}, "Ir3": {"Vzz_1e21_V_per_m2": -16.2, "asymmetry": 0.35, "Vzz_axis": "along c (towards a neighbouring Ge)", "isotope": "191Ir", "quadrupole_coupling_size_MHz": 320, "highest_NQR_line_MHz": 163}, "In": {"Vzz_1e21_V_per_m2": -4.61, "asymmetry": 0.0, "isotope": "115In", "quadrupole_coupling_size_MHz": 86.1, "highest_NQR_line_MHz": 14.4}, "Ge1": {"Vzz_1e21_V_per_m2": -5.16, "asymmetry": 0.0, "isotope": "73Ge", "quadrupole_coupling_size_MHz": 24.5, "highest_NQR_line_MHz": 4.08}, "Ge2": {"Vzz_1e21_V_per_m2": -5.53, "asymmetry": 0.03, "isotope": "73Ge", "quadrupole_coupling_size_MHz": 26.2, "highest_NQR_line_MHz": 4.37}}}, "structure": {"cell": {"a": 4.298, "c": 10.553}, "sites": [["Sr", "2g", 0, 0.5, 0.2438], ["Ir", "1a", 0, 0, 0], ["Ir", "1b", 0.5, 0.5, 0], ["Ir", "2g", 0, 0.5, 0.6423], ["In", "1c", 0.5, 0.5, 0.5], ["Ge", "1d", 0, 0, 0.5], ["Ge", "2g", 0, 0.5, 0.8784]], "relaxed_in": "r²SCAN", "starting_structure": "a calculated one from the Alexandria database"}, "ground_state": {"method": "r²SCAN", "program": "dft", "energy_above_hull_meV_per_atom": 52, "magnetic_order": "none"}, "notes_on_the_results": {"notes": ["By Löwdin's projections in the DFT code, Ir1's d orbitals hold 8.11 electrons, and dxy + dx²−y² − (dxz + dyz)/2 − dz² is −0.27, with z along the axis of Vzz; Ir2's d orbitals hold 8.11 electrons, and dxy + dx²−y² − (dxz + dyz)/2 − dz² is −0.27, with z along the axis of Vzz; Ir3's d orbitals hold 8.23 electrons, and dxy + dx²−y² − (dxz + dyz)/2 − dz² is +0.11, with z along the axis of Vzz. These counts move charge from anions to cations, so they compare only between sites with like neighbours, and to about 0.03 electron. A positive imbalance makes Vzz more positive, but uneven p orbitals, which aren't counted, often outweigh it.", "The gradient at Ir1, Ir2 and Ir3 is less sure than the known error says.", "At Sr, In, Ge1 and Ge2, a coarser mesh of k-points may change the gradient by up to a quarter, or by 0.04 × 10²¹ V/m² where it is small."]}, "run_times": {"this_property": ["r²SCAN single point with electric field gradients (10 atoms, 1,960 k-points): 91 s on 4 vCPUs (Intel Xeon).", "r²SCAN single point with electric field gradients on a coarser k-mesh as a check (10 atoms, 968 k-points): 46 s on 4 vCPUs (Intel Xeon).", "r²SCAN single point (10 atoms, 432 k-points): 44 s on 4 vCPUs (AMD EPYC).", "Together these used 12 vCPU-minutes."]}}